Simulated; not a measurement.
{"formula": "BaMg2As2", "space_group": "Pnma", "property": "band gap", "method": {"name": "HSE06, without phonons or spin–orbit coupling, but for the values that name the coupling", "program": "dft", "known_error": "In our tests on 150 semiconductors to which it gave 1 to 4 eV, HSE06 missed the measured gap by 0.3 eV on average, and was up to about 1 eV too narrow in ionic ones."}, "notes": ["In our tests on 16 gaps under 4 eV, HSE06 with the coupling was 0.2 eV narrower than measured on average, and it can be 1 eV narrower in an ionic crystal."], "values": {"band_gap_eV": 1.7, "gap_type": "direct", "valence_top_at": "Γ", "conduction_bottom_at": "Γ", "least_direct_gap_eV": 1.7, "band_gap_with_spin_orbit_eV": 1.64}, "structure": {"cell": {"a": 10.556, "b": 4.375, "c": 11.241}, "sites": [["Ba", "4c", 0.2476, 0.25, 0.1798], ["Mg", "4c", 0.4076, 0.25, 0.4493], ["Mg", "4c", 0.4541, 0.25, 0.8958], ["As", "4c", 0.0135, 0.25, 0.8343], ["As", "4c", 0.1609, 0.25, 0.4685]], "relaxed_in": "r²SCAN+rVV10", "starting_structure": "a guess, made by putting other elements into another crystal's structure, and relaxing or resizing it with learned potentials"}, "ground_state": {"method": "r²SCAN+rVV10", "program": "dft", "energy_above_hull_meV_per_atom": 34, "band_gap_eV": 1.44, "magnetic_order": "none"}, "notes_on_the_results": {"notes": ["The gap with spin–orbit coupling is HSE06's, less the 0.06 eV that the coupling takes from the gap in r²SCAN on this structure.", "The remaining notes are on the crystal's structure and ground state.", "The crystal lies 34 meV per atom above another structure of this formula, one from the Materials Project in space group P-3m1."]}, "run_times": {"this_property": ["HSE06 single point (20 atoms, 32 k-points): 19 s on 32 vCPUs (AMD EPYC).", "r²SCAN single point, 2 runs (20 atoms): 9 s (20 k-points) and 20 s (84 k-points) on 4 vCPUs (Intel Xeon).", "r²SCAN single point with band energies (20 atoms, 20 k-points, bands at 58 k-points): 25 s on 16 vCPUs (Intel Xeon).", "r²SCAN single point with band energies (20 atoms, 20 k-points, bands at 4 k-points): 14 s on 4 vCPUs (Intel Xeon).", "r²SCAN+SOC single point with band energies (20 atoms, 20 k-points, with a search for the band edges over many further k-points): 38 s on 16 vCPUs (Intel Xeon).", "Together these used 30 vCPU-minutes.", "Of these, the runs added for a study of the band edges with spin–orbit coupling (methods run: r²SCAN, r²SCAN+SOC) used 20 vCPU-minutes.", "A calculation may also rest on runs that weren't added for it."]}}